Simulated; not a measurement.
{"material": "Al0.75Sc0.25N with B on 8.33% of the cation sites, as a (0001) film at +2% biaxial strain", "series": ["Wurtzites with 4 B on cation sites, in a cell of 48 formula units, as a film at +2% strain: the host changes", "Al0.75Sc0.25N with 4 B on cation sites, in a cell of 48 formula units, as a film: the strain changes", "Al0.75Sc0.25N with 4 X on cation sites, in a cell of 48 formula units, as a film at +2% strain: the element X changes", "Al0.75Sc0.25N with n B on cation sites, in a cell of 48 formula units, as a film at +2% strain: the number n changes"], "method": "Plane-wave PAW DFT in our DFT code, with static nuclei, in a neutral periodic cell of 48 formula units, Al32Sc12B4N48. Structures were searched with the learned potential PET-MAD, which also proposed the steps, and relaxed on r²SCAN+rVV10's forces at the k-point (¼, ¼, ¼). Values in r²SCAN, PBEsol and LDA are each relaxed again in that functional, on its own lattice, and HSE06's are single points on the r²SCAN+rVV10 structures. Energies, gaps and charges are taken on four k-points that include Γ, after a search for lower electronic states, which also tries spin in the main method, and in the others if the gap is narrow. A gap is between the last filled and the first empty level there, a defect's included. The smooth cutoff is centred at 570 eV, or 510 eV in HSE06. The film is a bulk cell with no surfaces, whose plane is held at this strain from the same composition's stress-free wurtzite phase (positive is tensile). Its height is free. The cations are in one fixed quasi-random arrangement. Coordinations are Hoppe's effective ones, with their weighted bond lengths. The layered structure is the wurtzite's own cell, relaxed with each column's mean buckling held at zero, so it needn't be a minimum. Two cells' levels are lined up by the mean electrostatic potential at their N atoms. There is no vibrational, surface or interface energy.", "known_errors": ["The checks against measurements give mean differences, for r²SCAN+rVV10 unless another method is named. Our marks were set beforehand. A value's is in brackets, and changes between compositions or stresses have to be within 50% of their size, with 80% going the right way.", "The lattice constant a, against AlScN and GaScN films: 0.8% off on 13 values (mark 1%); the changes are 31% off; 9 of 9 go the right way. This met our marks.", "The ratio c/a, against AlScN, AlBN, GaScN and ZnMgO films: 0.9% off on 20 values (mark 1.5%); the changes are 33% off; 12 of 12 go the right way. This met our marks.", "The HSE06 gap, against AlScN, AlBN, AlYN and ZnMgO films: 12% off on 13 values (mark 10%); the changes are 39% off; 7 of 8 go the right way. This missed our marks.", "The dopant's share past which rock salt is lower than wurtzite, against where it first appears in films: 33% off on 4 values (mark 25%). This missed our marks. It's 49% against 35 to 40% in AlScN, 37% against 58% in ZnMgO, and 19% against 30% in AlCrN.", "Other dopants weren't checked, nor the effects of vacancies or strain.", "VASP's r²SCAN+rVV10 differs by 1% on 7 energies (of 339 meV per formula unit on average).", "In undoped crystals, on 33 energies (of 350 meV per formula unit on average), the differences from the RPA are 3% for r²SCAN+rVV10, 5% for r²SCAN, 9% for PBEsol, 6% for LDA and 4% for HSE06.", "A doped cell's stress-free phases are searched twice, the second time harder. So a lower form may remain.", "Another quasi-random arrangement of the dopants changed 36 energies between phases by 5% on average, and 27 meV per formula unit at most."], "energy_over_the_wurtzite_phase_meV_per_formula_unit": {"layered hexagonal (held flat)": {"r²SCAN+rVV10": 142.4, "r²SCAN": 153.0, "PBEsol": 109.4, "LDA": 102.6, "HSE06": 145.1, "methods_agree_on_the_sign": "yes"}}, "lowest_of_these": {"r²SCAN+rVV10": "wurtzite", "r²SCAN": "wurtzite", "PBEsol": "wurtzite", "LDA": "wurtzite", "HSE06": "wurtzite"}, "changes": {"from": "Al0.75Sc0.25N with B on 8.33% of the cation sites, as a (0001) film at 0% biaxial strain", "the layered hexagonal (held flat) phase's energy over the wurtzite phase's, in meV per formula unit": {"r²SCAN+rVV10": -64.7, "r²SCAN": -62.8, "PBEsol": -64.1, "LDA": -67.0, "HSE06": -62.4, "methods_agree_on_the_sign": "yes"}, "the wurtzite phase's gap, in eV": {"r²SCAN+rVV10": -0.21, "r²SCAN": -0.2, "PBEsol": -0.21, "LDA": -0.23, "HSE06": -0.2, "methods_agree_on_the_sign": "yes"}, "the wurtzite phase's last filled and first empty levels, in eV": {"HSE06": [0.05, -0.15]}}, "phases": {"wurtzite": {"search": "PET-MAD relaxed 17 starts, of which 17 kept this phase, and r²SCAN+rVV10 refined 1.", "r²SCAN+rVV10": {"a_A": 3.27, "c_A": 4.85, "c_over_a": 1.483, "mean_u": 0.3949, "least_and_most_buckling_of_a_column_A": [0.23, 0.84], "volume_per_cation_site_A3": 22.46, "by_element": {"Al": {"coordination": 3.9, "bond_A": 1.91, "bader_charge_e": 2.49}, "B": {"coordination": 2.9, "bond_A": 1.511, "bader_charge_e": 2.25}, "Sc": {"coordination": 4.0, "bond_A": 2.094, "bader_charge_e": 1.89}, "N": {"coordination": 3.2, "bond_A": 1.845, "bader_charge_e": -2.32}}, "mean_stress_in_the_plane_GPa": 5.9}, "r²SCAN": {"a_A": 3.274, "c_A": 4.865}, "PBEsol": {"a_A": 3.275, "c_A": 4.833}, "LDA": {"a_A": 3.25, "c_A": 4.781}, "gap_eV": {"r²SCAN+rVV10": 2.34, "r²SCAN": 2.37, "PBEsol": 1.97, "LDA": 1.92, "HSE06": 3.18}}, "layered hexagonal (held flat)": {"r²SCAN+rVV10": {"a_A": 3.27, "c_A": 4.451, "c_over_a": 1.361, "mean_u": 0.5, "least_and_most_buckling_of_a_column_A": [0.0, 0.0], "volume_per_cation_site_A3": 20.61, "by_element": {"Al": {"coordination": 3.9, "bond_A": 1.912, "bader_charge_e": 2.51}, "B": {"coordination": 2.9, "bond_A": 1.537, "bader_charge_e": 2.25}, "Sc": {"coordination": 4.5, "bond_A": 2.09, "bader_charge_e": 1.87}, "N": {"coordination": 3.4, "bond_A": 1.858, "bader_charge_e": -2.33}}, "mean_stress_in_the_plane_GPa": -4.6}, "r²SCAN": {"a_A": 3.274, "c_A": 4.467}, "PBEsol": {"a_A": 3.275, "c_A": 4.429}, "LDA": {"a_A": 3.25, "c_A": 4.38}, "gap_eV": {"r²SCAN+rVV10": 2.01, "r²SCAN": 2.05, "PBEsol": 1.6, "LDA": 1.52, "HSE06": 2.85}, "last_filled_and_first_empty_levels'_shifts_from_the_wurtzite_phase_eV": {"HSE06": [0.32, -0.02]}}}, "r²SCAN+rVV10_structure_of_the_wurtzite_phase": {"cell_A": [[9.81, 0.0, 0.0], [0.0, 11.328, 0.0], [0.0, 0.0, 9.7]], "fractional_positions": {"Al": "0.9999 0.9985 0.0020; 0.1692 0.2463 0.9993; 0.0028 0.1658 0.2508; 0.1580 0.4067 0.2455; 0.9933 0.0048 0.5051; 0.1559 0.2602 0.5057; 0.0042 0.1742 0.7532; 0.0086 0.4864 0.9788; 0.1536 0.9206 0.2601; 0.9823 0.4957 0.4960; 0.1501 0.7524 0.5042; 0.9741 0.6517 0.7458; 0.1560 0.9151 0.7490; 0.3338 0.1717 0.2608; 0.5010 0.4085 0.2525; 0.5152 0.2505 0.4992; 0.3308 0.4972 0.0070; 0.4898 0.7494 0.0018; 0.5057 0.9199 0.2591; 0.5061 0.7504 0.5077; 0.5029 0.9145 0.7481; 0.8498 0.2439 0.9932; 0.6750 0.1607 0.2542; 0.6746 0.0001 0.5082; 0.8376 0.2585 0.4972; 0.6882 0.1723 0.7456; 0.8391 0.7381 0.0064; 0.8384 0.9218 0.2559; 0.6714 0.5040 0.5013; 0.8249 0.7526 0.5004; 0.6645 0.6694 0.7576; 0.8406 0.9127 0.7507", "B": "0.2052 0.3892 0.7706; 0.9940 0.7163 0.2784; 0.8869 0.3940 0.7623; 0.6107 0.5301 0.0240", "Sc": "0.1404 0.7443 0.9958; 0.3308 0.9999 0.9990; 0.5149 0.2602 0.9947; 0.3314 0.9960 0.4860; 0.3384 0.1678 0.7311; 0.5088 0.4224 0.7429; 0.3179 0.6684 0.2467; 0.3230 0.4892 0.4859; 0.3230 0.6604 0.7375; 0.6753 0.9955 0.9862; 0.8344 0.4179 0.2201; 0.6674 0.6736 0.2363", "N": "0.9988 0.0036 0.1987; 0.1701 0.2426 0.1958; 0.0011 0.1680 0.4485; 0.1392 0.4128 0.4372; 0.9983 0.0078 0.6990; 0.1592 0.2733 0.7039; 0.0098 0.1591 0.9466; 0.1839 0.4064 0.9249; 0.0157 0.4810 0.1669; 0.1284 0.7559 0.2190; 0.9894 0.6736 0.4285; 0.1455 0.9136 0.4533; 0.9578 0.4929 0.6878; 0.1370 0.7486 0.7016; 0.9770 0.6463 0.9358; 0.1544 0.9187 0.9441; 0.3305 0.0009 0.2286; 0.5059 0.2425 0.2099; 0.3321 0.1854 0.4633; 0.5158 0.4114 0.4462; 0.3298 0.9845 0.7044; 0.5252 0.2428 0.6953; 0.3349 0.1755 0.9456; 0.5098 0.4504 0.9582; 0.3306 0.4818 0.2081; 0.4887 0.7651 0.1958; 0.3268 0.6779 0.4700; 0.5186 0.9122 0.4538; 0.3004 0.4727 0.7013; 0.5075 0.7550 0.7027; 0.3281 0.6608 0.9664; 0.5001 0.9045 0.9421; 0.6703 0.9966 0.2040; 0.8370 0.2347 0.1894; 0.6771 0.1636 0.4513; 0.8243 0.4181 0.4339; 0.6756 0.0011 0.7076; 0.8499 0.2657 0.6927; 0.6884 0.1721 0.9382; 0.8730 0.3908 0.9115; 0.6431 0.5001 0.1677; 0.8634 0.7549 0.2060; 0.6649 0.6695 0.4445; 0.8343 0.9185 0.4516; 0.6502 0.5254 0.6841; 0.8254 0.7519 0.6959; 0.6563 0.6554 0.9695; 0.8505 0.8990 0.9466"}}, "run_times": ["one phase's search with PET-MAD, and its r²SCAN+rVV10 relaxations in our DFT code, 2 runs (96 atoms): 271 to 345 s each on 8 vCPUs (AMD EPYC).", "one phase's r²SCAN+rVV10 relaxations in our DFT code as a clamped film, with starts and steps from PET-MAD (96 atoms): 193 s on 8 vCPUs (Intel Xeon).", "one route's r²SCAN+rVV10 relaxations and elastic bands in our DFT code, with starts and steps from PET-MAD (96 atoms): 773 s on 8 vCPUs (Intel Xeon).", "r²SCAN+rVV10 single points in our DFT code, with a search for lower electronic states and Bader charges (96 atoms): 484 s on 8 vCPUs (Intel Xeon).", "the phases, bands and saddle relaxed again in r²SCAN, in our DFT code, with steps from PET-MAD (96 atoms): 953 s on 8 vCPUs (Intel Xeon).", "r²SCAN single points in our DFT code, with a search for lower electronic states (96 atoms): 775 s on 8 vCPUs (Intel Xeon).", "the phases, bands and saddle relaxed again in PBEsol, in our DFT code, with steps from PET-MAD (96 atoms): 424 s on 8 vCPUs (AMD EPYC).", "PBEsol single points in our DFT code, with a search for lower electronic states (96 atoms): 44 s on 8 vCPUs (AMD EPYC 9755).", "the phases, bands and saddle relaxed again in LDA, in our DFT code, with steps from PET-MAD (96 atoms): 526 s on 8 vCPUs (Intel Xeon).", "LDA single points in our DFT code, with a search for lower electronic states (96 atoms): 39 s on 8 vCPUs (AMD EPYC 9755).", "HSE06 single points in our DFT code, with a search for lower electronic states (96 atoms): 27 s on one H100."]}